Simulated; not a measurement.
{"title": "A matched pair for the selective deposition of Mo: Mo(C₆H₆)₂, with no inhibitor, on Si₃N₄ and on SiO₂", "precursor": "Mo(C₆H₆)₂ [bis(benzene)molybdenum]", "co-reactant": "H₂ [hydrogen]", "series": ["Selective deposition: Mo(C₆H₆)₂ [bis(benzene)molybdenum], with no inhibitor, on two surfaces. The first is each member in turn, and the second is amorphous SiO₂ with 4.1 OH per nm²", "Selective deposition: each precursor, with no inhibitor, on two surfaces. The first is amorphous Si₃N₄ with 4.3 NH₂ and 4.3 NH per nm², and the second is amorphous SiO₂ with 4.1 OH per nm²"], "method": "Plane-wave PAW DFT, on periodic slabs. Learned potentials quenched any glass and proposed the poses and paths, and r²SCAN+rVV10 refined the lowest, so it gives the structures, bond lengths and charges. The other functionals' energies are single points on those structures, with hybrids only where the slab has a gap. A lower pose or path may exist, and only a few sorts of first reaction were searched.", "known_errors": "Such calculations failed our test of whether they predict a measured selectivity. A kinetic rule, which we fixed beforehand, turned their energies into a call of growth on one surface, on the other, or with no selectivity. It was right for 22 of 50 published cases (44%), where always saying “no selectivity” is right for 25. Of the 25 selective cases it got 6 and had 3 backwards, and it called 9 of the other 25 selective. Where all the functionals agreed it was right for 19 of 38. On 24 further cases it got 11, as does that same guess. This tests the slabs, the energies and that rule together, and says nothing of any one energy's accuracy. The simpler comparisons of rates that are given here weren't tested themselves, and neither they nor the methods' agreement should be read as a forecast of whether or where a film grows. Each surface is one small, ideal patch, which is taken to stay as it is. A rate is that of the most reactive site that was found, however scarce, so a face with few such sites can seem as reactive as one with many. Steps, grain boundaries, dirt, later reactions, the precursor's decomposition in the gas and the growth of nuclei are left out, so a ratio of first steps' rates isn't a film's selectivity. This method's transition states missed our check against measurements: r²SCAN+rVV10 put 18 of 19, mostly of small molecules on silicon and metals, lower against the gas than experiments do, and was off by 0.38 eV on average (76% of their mean size, or 3.7 decades in a rate at 250 °C), and rev-vdW-DF2 by 0.30 eV (59%). A second check judged r²SCAN+rVV10's mean errors by pass marks that we fixed beforehand. Its measurements are mostly of small molecules, and its desorptions mostly of weakly bound ones, near 200 K. The 55 free-energy barriers to desorption from metals were 22% off, mostly too high, which passes, but is no better than guessing one value for all (rev-vdW-DF2 was 30% off, mostly too low, and misses). Without Au and Ag r²SCAN+rVV10's error is 32%, which would miss. The 31 on bare oxides and graphite were 18% off, which passes (rev-vdW-DF2 was 29% off, and misses). The 20 prefactors of desorption were 1.5 decades off, mostly too high, which only just passes, but is no better than guessing one value for all. The 16 free-energy barriers to a first reaction on metals were 26% off, mostly too low, which misses (rev-vdW-DF2 was 26% off, mostly too low, and misses). The 14 free-energy barriers to a layer's decomposition on metals were 51% off, mostly too high, which misses, and is no better than guessing one value for all (rev-vdW-DF2 was 50% off, and misses). The worst was four times too high, in a perfect layer that left its fragments no free site, and 3 more layers gave no value. The 10 chances that a precursor reacts at a collision were 4.2 decades off, too high in 8, which misses, and is no better than guessing one value for all (rev-vdW-DF2 was 4.0 decades off, too high in 8, and misses). About half of those references are our estimates from the dose that saturates a face, whereas the calculation is for its best site. The 12 chances that H₂ or CH₄ reacts at a collision with a metal were 1.6 decades off, too high in 12, which passes (rev-vdW-DF2 was 1.0 decades off, too high in 10, and passes). The 43 full layers' densities were 27% off, which misses. On metals the outcome was right for 42 of 43 molecules that react on heating, and 18 of 27 that leave whole, which misses. Another 5 of its slowest cases hadn't ended. No rate was checked for a precursor of Mo, Ru or Hf, on a native oxide, or for any precursor on a layer. The Si₃N₄ slab isn't in its lowest form. The values here count from the slab as it was prepared, unless they say otherwise. The SiO₂ slab isn't in its lowest form. The values here count from the slab as it was prepared, unless they say otherwise.", "definitions": "Energies are electronic ones, in eV, with no zero-point term. A binding energy, a top and a reaction energy count from the surface and the molecule apart, and are negative where they lie lower. A reaction's top is its highest saddle, or what stands in for one, and its products may lie higher still. Its barrier is that top above the whole molecule's bound state, as it's given. No barrier was searched between that state and the gas or a path's start, so the desorption barrier is taken as the binding's size. A reaction's values are those of the site where its path was followed, and its product may lie lower at another. A table of the fastest reaction's rates takes each method's own fastest at each temperature. A star marks what is bound to the surface, and ·H a molecule or ligand that has taken up a hydrogen.", "rates": {"about": "Rates are by transition-state theory, from each named method's energies on r²SCAN+rVV10's structures, with a value for each temperature. The spread is the range of the methods' logarithms. rev-vdW-DF2 and optB88-vdW are close kin, so their agreement shows little. Gases are ideal, with their translation, rigid rotation, symmetry number and spin. Calculated vibrations are r²SCAN+rVV10's harmonic ones, of the whole molecule and of the surface's light atoms that it engages. A small imaginary one counts as real, and any under 50 cm⁻¹ is raised to that. Estimated vibrations come from a rule of ours, which turns a gas's rigid motions into soft vibrations and is fitted to calculated ones, so their prefactors are only typical ones. On 919 calculated states, most of them outside that fit, it misses the free energy's thermal part by 12% on average (about 13-fold in a rate at 280 °C), and by far more with bulky ligands, so it's shifted to match a like calculated state where there is one. Where H₂ meets a precursor's fragment, the estimate for a top or an added product is instead the median of the like calculated ones, which misses those by 7% on average. Every site is taken to cover 0.2 nm², to match the calculated one, to ignore its neighbours and to trap each molecule that strikes it while it's empty. Desorption follows from that by detailed balance. “At once” marks a constant over kT/h, about 10¹³ s⁻¹, where this theory fails and no spread is given. A reaction's rate is how fast an unreacted site is converted for good, if that were its only reaction. A product can fall back until its by-product leaves, or until a further step uses it up, which is assumed to take a second. Only the time that a site spends unreacted is counted, so a rate can exceed that step's. The rate includes the wait for a molecule, so it can't exceed the collisions, and methods that all reach that limit may still differ on the barrier. Tunnelling, other conformers and a weakly bound molecule's free gliding are left out, so the spread isn't the whole error. These are single steps on an ideal face, and not rates of growth.", "celsius": [150, 250, 350], "pressures_Pa": {"precursor": 10, "co-reactant": 100}}, "surfaces": {"Si₃N₄": {"is": "amorphous Si₃N₄ with 4.3 NH₂ and 4.3 NH per nm²", "note": "This is one patch of 1.2 nm² of one glass, whose sites differ from each other and from other patches'. Its top has tetrahedra that share an edge, which may be unusually reactive.", "slab's_band_edges_from_the_vacuum_eV": {"r²SCAN+rVV10": {"highest_filled": -4.53, "lowest_empty": -0.76}, "HSE06-D3(BJ)": {"highest_filled": -5.15, "lowest_empty": -0.75}}}, "SiO₂": {"is": "amorphous SiO₂ with 4.1 OH per nm²", "note": "This is one patch of 1.5 nm² of one glass, whose sites differ from each other and from other patches'. It has strained small rings, and hollows about 5 Å deep.", "slab's_band_edges_from_the_vacuum_eV": {"r²SCAN+rVV10": {"highest_filled": -8.15, "lowest_empty": -1.93}, "HSE06-D3(BJ)": {"highest_filled": -9.09, "lowest_empty": -1.75}}}}, "precursor_on_the_clean_surfaces": {"Si₃N₄": {"cell": "1.16 nm², 105 atoms before the gas, 1×1 k-points and 510 eV", "whole_molecule": {"held_by": "no bond or hydrogen bond, going by distances", "shortest_distances_Å": {"its Mo to the face's H": 2.92}, "bader_charge_of_the_bound_molecule_e": 0.01, "binding_energy_eV": {"r²SCAN+rVV10": -0.83, "rev-vdW-DF2": -0.71, "optB88-vdW": -0.92, "HSE06-D3(BJ)": -0.93, "ωB97M-V": -0.94, "spread": "0.23 eV (28%)"}, "vibrations": "calculated", "desorption": {"log10_prefactor_per_second_at_250_C": 16.7, "log10_rate_constant_per_second": {"r²SCAN+rVV10": [8.2, 9.9, 10.9], "rev-vdW-DF2": [9.6, 11.0, 11.9], "optB88-vdW": [7.1, 8.9, 10.2], "HSE06-D3(BJ)": [7.0, 8.8, 10.1], "ωB97M-V": [6.9, 8.8, 10.1], "spread": [2.7, 2.2, 1.8]}}}, "fastest_reaction_by_r²SCAN+rVV10_at_250_C": {"equation": "Mo(C₆H₆)₂ → Mo(C₆H₆)* + C₆H₆", "doubts": ["Some of these results are doubtful; see the notes after them."], "sort": "loss of its C₆H₆ to the gas", "lengths_at_its_top_Å": {"Mo–C, parting": 4.66, "Mo–N, forming": 2.37}, "barrier_eV": {"r²SCAN+rVV10": 2.09, "rev-vdW-DF2": 2.07, "optB88-vdW": 1.95, "HSE06-D3(BJ)": 2.01, "spread": "0.14 eV (7%)"}, "top_eV": {"r²SCAN+rVV10": 1.26, "rev-vdW-DF2": 1.36, "optB88-vdW": 1.02, "HSE06-D3(BJ)": 1.08, "spread": "0.34 eV (27%)"}, "reaction_energy_with_the_by_product_in_the_gas_eV": {"r²SCAN+rVV10": 0.9, "rev-vdW-DF2": 0.91, "optB88-vdW": 0.74, "HSE06-D3(BJ)": 0.77, "spread": "0.17 eV (19%)"}, "desorption_barrier_of_the_by_product_eV": {"r²SCAN+rVV10": 0.53, "rev-vdW-DF2": 0.45, "optB88-vdW": 0.62, "HSE06-D3(BJ)": 0.59, "spread": "0.17 eV (32%)"}, "vibrations": "calculated", "log10_prefactor_per_second_at_250_C": 12.5, "notes_on_the_results": {"doubts": ["Its saddle is very loose, or another motion's."]}}, "log10_rate_of_the_fastest_reaction_per_site_per_second": {"r²SCAN+rVV10": [-16.2, -13.2, -11.1], "rev-vdW-DF2": [-17.4, -14.1, -11.9], "optB88-vdW": [-13.3, -10.9, -9.1], "HSE06-D3(BJ)": [-14.0, -11.4, -9.6], "spread": [4.1, 3.2, 2.8]}, "other_reactions": [{"equation": "N–H* + Mo(C₆H₆)₂ → N–Mo(C₆H₆)(C₆H₆·H)*", "doubts": ["Its top is the highest structure on the lowest way through all that DFT's search calculated, and may be no true saddle."], "r²SCAN+rVV10": {"top_eV": 0.99, "reaction_energy_eV": 0.22}, "notes_on_the_results": {"doubts": ["At 250 °C its product mostly falls back."]}}]}, "SiO₂": {"cell": "1.45 nm², 101 atoms before the gas, 1×1 k-points and 540 eV", "whole_molecule": {"held_by": "no bond or hydrogen bond, going by distances", "shortest_distances_Å": {"its Mo to the face's H": 2.81}, "bader_charge_of_the_bound_molecule_e": 0.11, "binding_energy_eV": {"r²SCAN+rVV10": -1.07, "rev-vdW-DF2": -0.94, "optB88-vdW": -1.21, "HSE06-D3(BJ)": -1.13, "ωB97M-V": -1.14, "spread": "0.27 eV (25%)"}, "vibrations": "calculated", "desorption": {"log10_prefactor_per_second_at_250_C": 16.7, "log10_rate_constant_per_second": {"r²SCAN+rVV10": [5.6, 7.7, 9.2], "rev-vdW-DF2": [7.2, 9.0, 10.2], "optB88-vdW": [4.0, 6.5, 8.1], "HSE06-D3(BJ)": [4.9, 7.2, 8.7], "ωB97M-V": [4.8, 7.1, 8.6], "spread": [3.2, 2.5, 2.1]}}}, "fastest_reaction_by_r²SCAN+rVV10_at_250_C": {"equation": "O–H* + Mo(C₆H₆)₂ → O–Mo(C₆H₆)(C₆H₆·H)*", "doubts": ["Some of these results are doubtful; see the notes after them."], "sort": "addition of the face's O–H to its C₆H₆ ligand and its Mo", "lengths_at_its_top_Å": {"O–H, parting": 3.29, "H–C, forming": 2.34, "Mo–O, forming": 2.79}, "bader_charge_of_the_gas's_atoms_at_its_end_e": 0.84, "barrier_eV": {"r²SCAN+rVV10": 1.08, "rev-vdW-DF2": 0.95, "optB88-vdW": 0.79, "HSE06-D3(BJ)": 1.28, "ωB97M-V": 1.22, "spread": "0.49 eV (45%)"}, "top_eV": {"r²SCAN+rVV10": 0.0, "rev-vdW-DF2": 0.01, "optB88-vdW": -0.42, "HSE06-D3(BJ)": 0.15, "ωB97M-V": 0.07, "spread": "0.57 eV"}, "reaction_energy_eV": {"r²SCAN+rVV10": -1.01, "rev-vdW-DF2": -0.96, "optB88-vdW": -1.34, "HSE06-D3(BJ)": -0.91, "ωB97M-V": -0.94, "spread": "0.43 eV (43%)"}, "vibrations": "calculated", "log10_prefactor_per_second_at_250_C": 12.3, "notes_on_the_results": {"doubts": ["By r²SCAN+rVV10 at 250 °C its product mostly falls back, so its rate rests on the assumed further step, and would be higher if that is quicker.", "Another proposed path, which might be lower, came to nothing in DFT.", "Its reaction energy is that of a lower form of the product, to which no way was calculated."]}}, "log10_rate_of_the_fastest_reaction_per_site_per_second": {"r²SCAN+rVV10": [-3.1, -5.2, -6.6], "rev-vdW-DF2": [-3.7, -5.7, -7.0], "optB88-vdW": [0.4, -2.0, -4.0], "HSE06-D3(BJ)": [-4.4, -6.2, -7.5], "ωB97M-V": [-4.0, -5.9, -7.2], "spread": [4.8, 4.2, 3.5]}, "other_reactions": [{"equation": "Mo(C₆H₆)₂ → Mo(C₆H₆)* + C₆H₆", "no_result": "DFT followed it, but its top, its product or its rate was unsound, so its values are left out. As calculated it wasn't clearly faster than those that are given, though it might be."}]}}, "co_reactant_on_what_the_precursor_leaves_at_250_C": {"SiO₂": {"the_fragment": "It's the product of O–H* + Mo(C₆H₆)₂ → O–Mo(C₆H₆)(C₆H₆·H)*. The fragment is taken as given. By r²SCAN+rVV10 at 250 °C and 10 Pa it forms at 10^-0.2 s⁻¹ for each site, and falls back at 10^5.0 s⁻¹. That first reaction has doubts of its own. ·H₂ marks a ligand that has taken up two hydrogens. An atom that is called the face's may be the fragment's.", "cell": "1.45 nm², 126 atoms before the gas, 1×1 k-points and 540 eV", "whole_molecule": {"held_by": "no bond or hydrogen bond, going by distances", "shortest_distances_Å": {"its H to the face's H": 2.26}, "bader_charge_of_the_bound_molecule_e": 0.0, "binding_energy_eV": {"r²SCAN+rVV10": -0.09, "rev-vdW-DF2": -0.09, "optB88-vdW": -0.11, "HSE06-D3(BJ)": -0.11, "ωB97M-V": -0.11, "spread": "0.02 eV"}, "vibrations": "calculated", "desorption": {"log10_rate_constant_per_second": {"r²SCAN+rVV10": ["at once", "at once", "at once"], "rev-vdW-DF2": ["at once", "at once", "at once"], "optB88-vdW": ["at once", "at once", 13.1], "HSE06-D3(BJ)": ["at once", "at once", 13.1], "ωB97M-V": ["at once", "at once", 13.1]}}}, "fastest_reaction_by_r²SCAN+rVV10_at_250_C": {"equation": "Mo(C₆H₆)(C₆H₆·H)* + H₂ → MoH(C₆H₆)(C₆H₆·H)* + H*, with that H on an atom that held the fragment, and then MoC₁₂H₁₄ leaves to the gas", "doubts": ["Some of these results are doubtful; see the notes after them."], "sort": "scission of its H–H bond across the fragment's bond to the face", "lengths_at_its_top_Å": {"H–H, parting": 0.75, "H–O, forming": 2.28, "Mo–H, forming": 2.45}, "barrier_eV": {"r²SCAN+rVV10": 0.69, "rev-vdW-DF2": 0.68, "optB88-vdW": 0.68, "HSE06-D3(BJ)": 0.66, "ωB97M-V": 0.68, "spread": "0.03 eV (4%)"}, "desorption_barrier_of_the_by_product_eV": {"r²SCAN+rVV10": 1.28, "rev-vdW-DF2": 1.19, "optB88-vdW": 1.52, "HSE06-D3(BJ)": 1.42, "ωB97M-V": 1.37, "spread": "0.33 eV (26%)"}, "vibrations": "calculated and estimated", "log10_prefactor_per_second_at_250_C": 11.7, "notes_on_the_results": {"doubts": ["Its by-product was taken away and the rest relaxed. A short scan of any bond that held it met nothing harder than the reaction itself, but no saddle was searched for, so the rate is an upper limit.", "A path with a saddle 0.29 eV lower was passed over, for its poorer product or its other stages."]}}, "log10_rate_of_the_fastest_reaction_per_site_per_second": {"r²SCAN+rVV10": [-4.4, -2.1, -0.9], "rev-vdW-DF2": [-4.2, -2.1, -1.0], "optB88-vdW": [-8.2, -5.2, -2.9], "HSE06-D3(BJ)": [-4.1, -1.8, -0.6], "ωB97M-V": [-5.3, -2.5, -0.9], "spread": [4.1, 3.4, 2.3]}, "other_reactions": [{"equation": "Mo(C₆H₆)(C₆H₆·H)* + H₂ → Mo(C₆H₆·H)(H₂)* + C₆H₆, with further changes of bonds, with the co-reactant's H–H bond parted", "doubts": ["Some of these results are doubtful; see the notes after them."], "notes_on_the_results": {"doubts": ["Its top is a constrained structure, and no saddle.", "Bonds other than its own changed too, and the energies include that."]}}, {"equation": "Mo(C₆H₆)(C₆H₆·H)* + H₂ → MoH(C₆H₆)* + C₆H₆·H₂", "doubts": ["Some of these results are doubtful; see the notes after them."], "notes_on_the_results": {"doubts": ["One of its bonds parts where no saddle was located, so its saddle is that of another stage."]}}]}}, "comparison": {"about": "These are calculated steps on ideal slabs, and no forecast of whether or where a film grows, even where the methods agree. A rule that we built on such steps called 22 of 50 published cases of selective deposition rightly (44%), where always saying “no selectivity” gets 25. What follows comes from the same states as the rates above. The precursor's uptake is how often an empty site gains it for at least a second. Where the bound molecule stays that long, every collision is assumed to count, less any that a calculated saddle before that state turns back. Otherwise it's the collisions times the chance of its likeliest reaction that leaves its central atom there. It has a range where a product can fall back or carry that atom off, or where the whole molecule, if it ignored its neighbours, would fill most sites but leaves within a second, as the further step that uses that state up takes a second or no time. Where r²SCAN+rVV10 has a by-product leave within that second, its calculated exit is the further step, and gives no range.", "log10_of_the_precursor's_uptake_on_Si₃N₄_over_that_on_SiO₂": {"r²SCAN+rVV10": ["-16.1 to -9.4", "-13.0 to -5.2", "-10.9 to -2.2"], "rev-vdW-DF2": ["-17.2 to -10.2", "-13.8 to -5.7", "-11.6 to -2.7"], "optB88-vdW": ["-17.5 to -11.6", "-14.5 to -6.9", "-12.3 to -3.7"], "HSE06-D3(BJ)": ["-12.2 to -8.7", "-9.8 to -5.2", "-8.2 to -2.2"], "spread": [5.3, 4.7, 4.1]}, "at_250_C": "By r²SCAN+rVV10, on Si₃N₄ the precursor is taken up by reacting (Mo(C₆H₆)₂ → Mo(C₆H₆)* + C₆H₆), at under 10^-10 s⁻¹. On Si₃N₄ that reaction may have an easier way than the one that is given, so the rate may be too low. On SiO₂ the precursor is taken up by reacting (O–H* + Mo(C₆H₆)₂ → O–Mo(C₆H₆)(C₆H₆·H)*), at about 10^-5 s⁻¹, or at about 10^0 s⁻¹ if that product, which can fall back, is used up at once. On SiO₂ that reaction may have an easier way than the one that is given, so the rate may be too low. Its calculated uptake is at least tenfold faster on SiO₂ by all 4 methods."}}